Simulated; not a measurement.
{"formula": "Mg2TiO4", "space_group": "P4_122", "property": "a calculation that gave no result", "of": {"calculation": "a search for hops corrected by DFT", "settings": {"ion": "Mg", "by": "interstitial", "directions": 3}}, "method": {"name": "a search for hops corrected by DFT, for the crystal as relaxed in r²SCAN", "program": "UPET 0.3.1, and the DFT code"}, "notes": ["The remaining notes are on the crystal's structure and ground state.", "In a wide-gap oxide of Ti, V, Nb, Ta, Mo or W, the gap in r²SCAN is typically 0 to 15% below the measured edge of absorption, by our tests."], "structure": {"cell": {"a": 5.978, "c": 8.396}, "sites": [["Mg", "4a", 0, 0.2485, 0], ["Mg", "4c", 0.2521, 0.2521, 0.375], ["Ti", "4b", 0.5, 0.2365, 0], ["O", "8d", 0.0266, 0.2627, 0.7523], ["O", "8d", 0.2607, 0.4831, 0.9834]], "relaxed_in": "r²SCAN", "starting_structure": "a calculated one from the Materials Cloud three-dimensional crystals database, as copied in the data set Massive Atomic Diversity"}, "ground_state": {"method": "r²SCAN", "program": "dft", "energy_above_hull_meV_per_atom": 5, "magnetic_order": "none"}, "notes_on_the_results": {"notes": ["No barrier is given for interstitial Mg in all three directions, since one candidate hop's saddle wasn't reached or wasn't sought, and the learned potential's rough energy halfway along it, 0.62 eV in this supercell, leaves open that this hop gives a lower path, once 0.18 eV is allowed for that energy's error. The search ran in the learned potential PET-MAD, in a supercell of 56 atoms that repeats every 8.5 Å, with the crystal's lattice held. The interstitial is made by adding Mg²⁺, against a uniform background charge. As the potential relaxes it in this supercell, without DFT, the interstitial can rest in several forms. The lowest turned up only along one of the paths, and is a pair of Mg atoms 2.59 Å apart that share one Mg2 site. Form A, which is 0.09 eV higher, is a pair of Mg atoms 2.57 Å apart that share one Mg2 site. Form B, which is 0.24 eV higher, is a pair of Mg atoms 2.55 Å apart that share one Mg2 site. Form C, which is 0.69 eV higher, is at (0.25, 0.50, 0.25), with 6 O at 2.05 to 2.09 Å, 4 Ti at 2.98 to 3.08 Å, 2 Mg at 2.26 Å and 1 more Mg at 2.98 Å. In r²SCAN, the form that turned up along a path is the lowest, and form A is 0.02 eV higher and form B is 0.18 eV higher. Energies are counted from the interstitial's lowest form, and the potential's values, in the same supercell, are in brackets. Those values, all of the potential's other figures below and the lengths of the hops come from structures that the potential relaxed and DFT didn't. The interstitial's hops calculated in r²SCAN are one from form A to form A, in which 2 atoms move, but not in step, by 1.42 and 1.42 Å, with its saddle at 0.19 eV (0.32); one from form A to form B, in which 2 atoms move, but not in step, by 1.46 and 1.42 Å, at 0.37 eV (0.48); one from form A to form B, in which 3 atoms move, but not in step, by 1.50, 1.48 and 0.84 Å, at 0.39 eV (0.50). The potential's own energies, on structures that it relaxed and DFT didn't, give 0.50 eV in this supercell. Taken as they stand, DFT's give a path in all three directions at 0.39 eV. That figure is at best an upper limit, and doesn't count as a value. DFT starts each form from the potential's structure, and can relax it into another, so two forms with one energy in DFT may have become the same. The potential's own figures are also in doubt, since the interstitial's forms shift against each other by 0.25 eV between supercells of 56 and 280 atoms. Within one search, any second potential only recalculates the energies, with no atom moved, and its figures aren't given here."]}, "run_times": {"this_calculation": ["The learned potential PET-MAD, relaxations and nudged elastic bands for an interstitial's hops, then single points of the smaller cell in PET-OMat (57 atoms, at least 10 paths, minima and saddles relaxed again with 281 atoms): 39 min on 16 vCPUs (Intel Xeon).", "The learned potential PET-MAD, finite-difference Hessian to precondition DFT's steps, 6 runs (57 atoms): 38 to 74 s each on 4 vCPUs (AMD EPYC), summing to 5.9 min.", "r²SCAN single point, 17 runs (57 atoms, 1 k-point, charged cell): 9 to 18 s each on 4 vCPUs (AMD EPYC), summing to 3.9 min.", "Together these used 11 vCPU-hours."]}}